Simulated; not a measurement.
{"formula": "PbVTeO6", "space_group": "P-31c", "property": "relaxed structure and formation energy", "method": {"name": "r²SCAN", "program": "dft", "known_error": "On oxides and halides in our tests, it missed measured formation enthalpies by 0.07 eV per atom and volumes by 1% on average. Its competing phases and elements may have used any of our builds. Put on one zero, their energies agreed within 0.13 meV per atom in nine of ten, but about one magnetic run in fifty ended in another state."}, "notes": ["A learned potential took the relaxation's first steps, and DFT finished it. No distortion of lower symmetry was looked for, except any that an order of spins or orbitals brings, so the crystal may be unstable against one.", "The values with spin–orbit coupling rest on a further run, with no atom moved and the spins started along c. All the others leave it out. In our tests on four compounds of Pb, formation energies lay 0.12 eV per atom below measured enthalpies on average without the coupling, and 0.03 below with it.", "The hull is built from a list of measured and predicted phases of these elements, in the same method. Most of those were relaxed by a learned potential and then loosely by DFT, which in a few left the potential's cell as it was.", "In our tests the cohesive energies of 22 transition metals missed by 0.4 eV per atom on average, and a compound carries its elements' errors in proportion.", "Without spin–orbit coupling, which lowers free atoms of Tl, Pb, Bi and Po, the cohesive energy is too high.", "The formation energy is relative to fcc Pb, bcc V, trigonal Te and O₂ molecules.", "Our list of phases has no other structure of this formula, so none was compared.", "Its gap is called direct or indirect in the zone of the magnetic cell, which is twice as large as the crystal's primitive cell and folds its bands.", "r²SCAN can choose the wrong magnetic order, or give one to a crystal that really has none."], "caution": "Some of these results are doubtful; see the notes after them.", "values": {"formation_energy_eV_per_atom": -1.703, "energy_above_hull_meV_per_atom": 27, "cohesive_energy_eV_per_atom": 4.68, "band_gap_eV": 0.84, "gap_is_direct": false, "least_direct_gap_eV": 0.9, "density_g_per_cm3": 6.43, "volume_Å3_per_atom": 13.83, "magnetic_order": "antiferromagnetic", "kind_of_order_is_decided_in_this_method": true, "net_moment_μB_per_formula_unit": 0.0, "formation_energy_with_spin_orbit_eV_per_atom": -1.654, "band_gap_with_spin_orbit_eV": 0.83, "dimensions_of_bonding": 3, "is_polar": false, "nearest_neighbours_Å": {"Te–O": 1.93, "V–O": 1.93, "Pb–O": 2.57}, "neighbours": {"Pb": "6 O at 2.57 Å [PbO₆ octahedron, angles 86 to 94°]", "V": "6 O at 1.93 Å [VO₆ octahedron, angles 79 to 100°]", "Te": "6 O at 1.93 Å [TeO₆ octahedron, angles 79 to 100°]", "O": "1 V at 1.93 Å, 1 Te at 1.93 Å (V–O–Te 101°) and 1 Pb at 2.57 Å"}, "lowest_mixture_of_other_formulas": [{"formula": "Pb2V2O7", "space_group": "P2_1/c", "share_of_atoms": 0.611, "formation_energy_eV_per_atom": -2.194, "structure_is_from": "the Materials Project"}, {"formula": "Te2O5", "space_group": "P2_1", "share_of_atoms": 0.389, "formation_energy_eV_per_atom": -1.001, "structure_is_from": "the Materials Project"}], "energy_above_that_mixture_meV_per_atom": 27}, "structure": {"cell": {"a": 5.185, "c": 10.691}, "sites": [["Pb", "2b", 0, 0, 0], ["V", "2c", "1/3", "2/3", 0.25], ["Te", "2d", "2/3", "1/3", 0.25], ["O", "12i", -0.0002, 0.3899, 0.6486]], "relaxed_in": "r²SCAN", "before_relaxation": {"source": "a calculated one from the Alexandria database", "space_group": "P-31c", "cell": {"a": 5.261, "c": 10.831}, "sites": [["Pb", "2b", 0, 0, 0], ["V", "2c", "1/3", "2/3", 0.25], ["Te", "2d", "2/3", "1/3", 0.25], ["O", "12i", 0.0014, 0.3886, 0.6486]]}}, "notes_on_the_results": {"notes": ["Through its 6 O, Pb shares corners with 6 V and 6 Te. Through its 6 O, V shares edges with 3 Te, and corners with 6 Pb. Through its 6 O, Te shares edges with 3 V, and corners with 6 Pb.", "The relaxed crystal is itself among the listed phases, one from Alexandria.", "Spin–orbit coupling changes the gap by at most a third, and on average narrows the direct gaps by under a third of the least one, so the bands are taken not to be inverted by it. Its band edges weren't searched for again with spin–orbit coupling, so its gap with that may be too wide.", "Without a U, the gap in r²SCAN of a compound with moments on an open d shell can be several times too narrow."]}, "run_times": {"relaxation_and_ground_state": ["The learned potential PET-OMat, first guess at the structure, which DFT may not use (18 atoms): 9 s on 4 vCPUs (AMD EPYC).", "r²SCAN single point, 6 runs (spin-polarised): from 15 s (18 atoms, 96 k-points, light settings) to 84 s (36 atoms, 128 k-points) on 4 vCPUs, summing to 4.1 min.", "r²SCAN single point, 2 runs (36 atoms, 54 k-points, spin-polarised, light settings): 7 to 12 s each on 16 vCPUs (AMD EPYC).", "r²SCAN relaxation, 2 runs (18 atoms, spin-polarised): 31 s (75 k-points, 7 steps) and 31 s (256 k-points, 2 steps) on 4 vCPUs (Intel Xeon 6975P-C).", "r²SCAN relaxation, 2 runs (spin-polarised): 9 s (18 atoms, 196 k-points, 2 steps) and 34 s (36 atoms, 54 k-points, 8 steps) on 16 vCPUs (AMD EPYC).", "r²SCAN single point, 3 runs (18 atoms, 75 k-points, light settings): from 9 s to 20 s (spin-polarised) on 4 vCPUs (Intel Xeon), summing to 43 s.", "r²SCAN single point (36 atoms, 48 k-points, spin-polarised, light settings): 11 s on 16 vCPUs (Intel Xeon).", "r²SCAN single point with band energies (36 atoms, 128 k-points, bands at 111 k-points, spin-polarised): 86 s on 16 vCPUs (AMD EPYC).", "r²SCAN single point with band energies (36 atoms, 128 k-points, bands at 35 k-points, spin-polarised): 4 s on one H100 GPU.", "r²SCAN single point with band energies (36 atoms, 36 k-points, bands at 13 k-points, spin-polarised): 32 s on 4 vCPUs (AMD EPYC 9R45).", "r²SCAN+SOC single point with band energies (36 atoms, 36 k-points, bands at 13 k-points): 4.9 min on 16 vCPUs (AMD EPYC).", "Together these used 2.5 vCPU-hours and 4 s of an H100."]}}